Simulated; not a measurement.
{"material": "A free film of wurtzite (P6₃mc) AlN with (11-20) faces, 10 layers of cations thick, at its crystal's own lattice, with 3 × (H2O taken up) on each face of the cell", "series": ["A free film of wurtzite (P6₃mc) AlN with (11-20) faces, 10 layers of cations thick, at its crystal's own lattice, with both faces ended alike. What changes is the ending.", "A free film of a compound in the phase wurtzite (P6₃mc) with (11-20) faces, 10 layers of cations thick, at its crystal's own lattice, with 3 × (H2O taken up) on each face of the cell. What changes is the compound.", "A free film of wurtzite (P6₃mc) AlN with (11-20) faces, 10 layers of cations thick, at its crystal's own lattice, with n × (H2O taken up) on each face of the cell. What changes is the number n."], "method": "Plane-wave PAW DFT in VASP 6.6.1, with static nuclei and a 600 eV cutoff, on a neutral periodic film of Al20N20H12O6 with 14 Å of vacuum and a dipole correction. It was cut from the crystal's r²SCAN+rVV10 structure (indexed on a cell of 3.102, 3.102 and 4.970 Å at 90.0°, 90.0° and 120.0°), with a face of 4.970 × 5.372 Å at 90.0°. Energies are on a 2×3 k-mesh that is shifted off Γ. Levels are on a 4×4 one with Γ, which can miss a band's edge, and so are HSE06's energies, as differences from r²SCAN+rVV10's. One-shot HSE06 is HSE06's energy and levels on r²SCAN+rVV10's orbitals, without self-consistency. There is no vibrational energy, substrate or electrode. The learned potential PET-MAD, with an electrostatic term of ours, relaxed 1073 arrangements of a face on 1 cut of the crystal, with the inside held, and then 48 whole films. It also relaxed 8 starts made from the forms that like films take at another thickness or strain, in a smaller cell or in a like compound. With steps from PET-MAD, r²SCAN+rVV10 relaxed 6 structures, and this is the lowest that keeps the phase. The others ended +0.07, +0.11, +0.96, +1.02 and +1.03 eV from it. No larger cell was searched, and no other phase unless this film or a like one fell into it. Every atom was free, with no symmetry. The other functionals' values are single points on that structure and on its crystal's. By our own marks, a film keeps its phase if at most a twentieth of its middle layers' bonds break, as few are new, and as vectors they lie within 0.28 Å of the crystal's on average. A bond that moves by over 1.2 Å counts as broken.", "known_errors": ["r²SCAN+rVV10's adsorption energies of water, with no vibrations, against 10 heats measured on oxides' powders: 39% off on average (our mark is 25%), and 10 are too large in size; the changes between them are 59% off (mark 50%), and 26 of 33 go the right way. This missed our marks.", "r²SCAN+rVV10's adsorption energies of water and ammonia, with no vibrations, against 6 from thermal desorption off single faces of TiO2 and MgO: 24% off on average (our mark is 25%), and 5 are too large in size; the changes between them are 40% off (mark 50%), and 6 of 6 go the right way. This met our marks.", "r²SCAN+rVV10's surface energies with water, against 7 measured on powders: 62% off on average (our mark is 25%), and 0 are too large in size; the changes between them are 92% off (mark 50%), and 13 of 17 go the right way. This missed our marks.", "The crystals' ionisation energies in HSE06, one-shot or self-consistent, against 9 from photoemission on oxides and GaN: 7% off on average (our mark is 10%), and 3 are too large in size; the changes between them are 71% off (mark 50%), and 24 of 27 go the right way. This missed our marks.", "A search with twice the effort, from another seed, found a lower form, by over 0.02 J/m², in 3 of 34 films with an ending or moved ions that keep their phase. The largest gain was 0.09 J/m², or 8% of their mean surface energy.", "The records give the forms so found, but a film with no such start may have missed as much.", "With hydrogen on the faces, the levels depend on which of several nearly tied arrangements is lowest. In 33 of our first 94 watered films with several forms, those within 0.1 eV of each other differed by over 0.5 eV in the vacuum's step, and by up to 1.9 eV, or 30% of an ionisation energy.", "In PBEsol, Quantum ESPRESSO's energies for each area differ from VASP's by 1.1% on average, in 82 of our bare films.", "On average over the 39 of our bare AlN films that had both, one-shot HSE06 differs from self-consistent HSE06 by 0.2% in the energy for each area, +0.12 eV (+1.9%) in the ionisation energy and +0.01 eV (+0.3%) in the gap."], "thickness_at_the_crystal's_density_nm": 1.55, "r²SCAN+rVV10_phase": "Of the 48 bonds that its middle has as cut, it has broken 0, and it has made 0 new. As vectors they lie 0.02 Å from the crystal's. The coordination there is 4.0. So it keeps its phase.", "energies": {"about": "The film's energy over that of its crystal and the gases, for the area of its two faces, so it's their mean. The cell takes up 6 H2O, as free molecules at 0 K.", "surface_energy_J_per_m2": {"r²SCAN+rVV10": -2.424, "r²SCAN": -2.449, "PBEsol": -2.166, "LDA": -2.631, "one-shot HSE06": -2.116}, "the_compound's_usual_phase": "wurtzite (P6₃mc)", "the_film's_energy_over_that_phase's_crystal_and_the_gases_meV_per_cation": {"r²SCAN+rVV10": -404.0, "r²SCAN": -408.2, "PBEsol": -360.9, "LDA": -438.5, "one-shot HSE06": -352.5}, "coverage": "11.24 × (H2O taken up) per nm²", "energy_of_the_change_from_the_bare_film_eV": {"for": "each (H2O taken up)", "r²SCAN+rVV10": -2.87, "r²SCAN": -2.773, "PBEsol": -2.561, "LDA": -2.895, "one-shot HSE06": -2.538, "methods_agree_on_the_sign": "yes"}}, "r²SCAN+rVV10_stress": {"about": "The film's stress beyond its crystal's, as the mean of its two faces. It's positive where a face would shrink, and x is along the cell's first axis.", "surface_stress_N_per_m": {"xx": 0.3, "yy": -0.37, "xy": -0.62}}, "r²SCAN+rVV10_polarisation": {"cations'_mean_shift_against_the_anions_along_x_y_and_the_normal_A": {"in_the_crystal": [0.588, 0.0, 0.0], "in_the_film's_middle": [0.588, -0.001, 0.0]}, "about_that_shift": "The film's is the crystal's, plus the mean change in each middle cation's offset from the centre of the 5 anions that are its nearest in the unstrained crystal.", "that_shift_in_the_middle_along_the_crystal's_as_percent_of_it": 100}, "levels_eV": {"the_top's_vacuum_over_the_bottom's": {"r²SCAN+rVV10": 0.0, "r²SCAN": 0.0, "PBEsol": 0.0, "LDA": 0.0}, "about_the_edges": "Against the vacuum beside each face. The film's own edges are its last filled and first empty levels, wherever in the film they lie. The crystal's edges are those of the bulk, placed by the mean potential at the middle layers' cations, so they leave out surface states and confinement.", "the_film's_own_edges": {"r²SCAN+rVV10": {"top": {"ionisation_energy": 5.65, "electron_affinity": 1.29}, "bottom": {"ionisation_energy": 5.64, "electron_affinity": 1.29}, "gap": 4.36}, "one-shot HSE06": {"top": {"ionisation_energy": 6.38, "electron_affinity": 1.14}, "bottom": {"ionisation_energy": 6.37, "electron_affinity": 1.14}, "gap": 5.24}}, "the_crystal's_edges": {"r²SCAN+rVV10": {"top": {"ionisation_energy": 6.2, "electron_affinity": 1.29}, "bottom": {"ionisation_energy": 6.2, "electron_affinity": 1.28}, "gap": 4.92}, "one-shot HSE06": {"top": {"ionisation_energy": 6.77, "electron_affinity": 1.17}, "bottom": {"ionisation_energy": 6.77, "electron_affinity": 1.17}, "gap": 5.6}}, "change_in_the_crystal's_ionisation_energy_from_the_bare_film_as_the_faces'_mean": {"r²SCAN+rVV10": -0.02, "one-shot HSE06": -0.01, "methods_agree_on_the_sign": "too close to tell"}}, "r²SCAN+rVV10_structure": {"about": "Coordinations are Hoppe's effective ones, with their weighted bond lengths. An anion's charge is Bader's, with its hydrogens'. A face's anions are those down to 1.2 Å under its outer layer of cations.", "space_group_within_0.05_A": "Pc", "its_cut_leaves_two_like_faces": true, "the_crystal": {"coordination": 4.0, "bond_A": 1.888, "bader_charge_e": 2.41, "anions": ["2 N on 4 cations at 1.89 Å, -2.41 e"]}, "layers_of_cations_from_the_top": {"coordination": [3.8, 3.9, 4.0, 4.0, 4.0, 4.0, 4.0, 4.0, 3.9, 3.8], "bond_A": [1.795, 1.85, 1.883, 1.889, 1.887, 1.887, 1.889, 1.883, 1.85, 1.795], "bader_charge_e": [2.46, 2.44, 2.42, 2.42, 2.42, 2.42, 2.42, 2.42, 2.44, 2.46]}, "spacings_between_them_A": [2.37, 1.583, 1.534, 1.558, 1.545, 1.558, 1.534, 1.583, 2.37], "their_changes_from_the_crystal's_percent": [52.8, 2.1, -1.1, 0.4, -0.4, 0.4, -1.1, 2.1, 52.8], "each_face's_anions_and_any_foreign_ones_inside": {"top": ["1 NH2 on 1 cation at 1.81 Å, -0.78 e", "1 NH3 on 1 cation at 1.95 Å, -0.03 e", "2 O on 2 cations at 1.72 Å, -1.64 e", "1 O on 3 cations at 1.82 Å, -1.69 e"], "bottom": ["1 NH2 on 1 cation at 1.81 Å, -0.78 e", "1 NH3 on 1 cation at 1.95 Å, -0.03 e", "2 O on 2 cations at 1.72 Å, -1.64 e", "1 O on 3 cations at 1.82 Å, -1.69 e"], "inside": ["2 NH on 3 cations at 1.88 Å, -1.63 e"]}, "cell_A": [[4.97, 0.0, 0.0], [0.0, 5.372, 0.0], [0.0, 0.0, 35.8]], "fractional_positions": {"H": "0.4524 0.8432 0.8046; 0.1627 0.8273 0.7823; 0.4322 0.2128 0.7616; 0.2714 0.2865 0.7242; 0.6052 0.2499 0.7233; 0.4450 0.2389 0.6708; 0.4450 0.7386 0.3292; 0.6053 0.7492 0.2767; 0.2714 0.7858 0.2758; 0.4322 0.7121 0.2384; 0.1625 0.3263 0.2177; 0.4520 0.3421 0.1954", "N": "0.3641 0.8498 0.7791; 0.4470 0.3256 0.7382; 0.8793 0.6657 0.6524; 0.3793 0.3391 0.6484; 0.3804 0.8317 0.6093; 0.8811 0.1661 0.6077; 0.8811 0.6668 0.5654; 0.3807 0.3329 0.5644; 0.3810 0.8330 0.5221; 0.8809 0.1666 0.5213; 0.8809 0.6666 0.4787; 0.3810 0.3330 0.4778; 0.3806 0.8327 0.4356; 0.8811 0.1666 0.4346; 0.8811 0.6658 0.3923; 0.3804 0.3314 0.3907; 0.3793 0.8388 0.3516; 0.8793 0.1653 0.3476; 0.4471 0.8249 0.2618; 0.3640 0.3490 0.2209", "Al": "0.5156 0.6823 0.7406; 0.9985 0.8369 0.6962; 0.5029 0.6675 0.6526; 0.9960 0.3317 0.6518; 0.9977 0.8329 0.6091; 0.5029 0.1624 0.6068; 0.4994 0.6656 0.5655; 0.9992 0.3331 0.5647; 0.9991 0.8333 0.5220; 0.4994 0.1664 0.5212; 0.4995 0.6663 0.4788; 0.9991 0.3332 0.4780; 0.9992 0.8330 0.4353; 0.4993 0.1654 0.4345; 0.5029 0.6621 0.3932; 0.9977 0.3326 0.3909; 0.9960 0.8313 0.3483; 0.5029 0.1672 0.3474; 0.9985 0.3364 0.3038; 0.5156 0.1816 0.2594", "O": "0.8561 0.7129 0.7355; 0.3602 0.7755 0.6961; 0.9304 0.1525 0.6907; 0.9305 0.6520 0.3093; 0.3602 0.2749 0.3039; 0.8561 0.2122 0.2645"}}, "run_times": ["a crystal's r²SCAN+rVV10 relaxation in VASP, with steps from PET-MAD (4 atoms): 162 s on 8 vCPUs (AMD EPYC).", "a search of the faces with the learned potential PET-MAD, 5 runs (40 to 58 atoms): 148 to 752 s each on 16 vCPUs (AMD EPYC, Intel Xeon).", "a film's r²SCAN+rVV10 relaxation in VASP, with steps from PET-MAD (40 atoms): 504 s on 16 vCPUs (AMD EPYC).", "a film's r²SCAN+rVV10 relaxation in VASP, with steps from PET-MAD, 6 runs (58 atoms): 523 to 1,029 s each on 32 vCPUs (AMD EPYC, Intel Xeon).", "relaxations with the learned potential PET-MAD, 2 runs (58 atoms): 32 to 49 s each on 8 vCPUs (AMD EPYC, Intel Xeon).", "a film's single points in VASP, in r²SCAN+rVV10, r²SCAN, PBEsol and the LDA, with Bader's charges by critic2 (58 atoms): 676 s on 32 vCPUs (AMD EPYC).", "a film's one-shot HSE06 single point in VASP, after one in r²SCAN+rVV10 (58 atoms): 731 s on 32 vCPUs (AMD EPYC).", "a crystal's single points in VASP, in r²SCAN+rVV10, r²SCAN, PBEsol and the LDA, with Bader's charges by critic2, 2 runs (4 atoms): 127 to 229 s each on 8 vCPUs (AMD EPYC, Intel Xeon).", "a crystal's one-shot HSE06 single point in VASP, after one in r²SCAN+rVV10, 2 runs (4 atoms): 73 to 125 s each on 8 vCPUs (AMD EPYC, Intel Xeon).", "a film's single points in VASP, in r²SCAN+rVV10, r²SCAN, PBEsol and the LDA, with Bader's charges by critic2 (40 atoms): 481 s on 16 vCPUs (AMD EPYC).", "a film's one-shot HSE06 single point in VASP, after one in r²SCAN+rVV10 (40 atoms): 622 s on 16 vCPUs (AMD EPYC).", "a molecule's r²SCAN+rVV10 relaxation in VASP, and its single points in the other functionals (3 atoms): 457 s on 16 vCPUs (AMD EPYC)."]}